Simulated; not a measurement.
{"formula": "Sr3La2PuN6", "space_group": "C2/m", "property": "magnetic ground state among collinear orders", "method": {"name": "r²SCAN", "program": "dft", "known_error": "On compounds of Ce, Yb and the actinides in our tests, it told rightly whether a magnet has a net moment or is an antiferromagnet in 29 of 41, and gave moments to 30 of 43 that have no magnetic order."}, "notes": ["The moments are spins alone, and a site's is that within a sphere whose radius is about 0.4 of its atom's shortest bond.", "A label such as N1 counts that element's sites, in the structure's order.", "The values with spin–orbit coupling rest on a further run, with no atom moved and the spins started along c. All the others leave it out. A small change in an actinide's spin doesn't show that the coupling matters little.", "A partly filled 5f shell has several states in r²SCAN, and a calculation can end in one that is up to 0.1 eV per atom above the lowest, with another gap and another ranking of the magnetic orders.", "The moments on plutonium are the spins alone, without the orbital moment, which opposes the spin and is usually as large or larger. The real moments on plutonium, and their order, may be quite different, or they may vanish.", "r²SCAN puts the filled 5f levels of plutonium too high and the empty ones too low, so the real gap may be much wider than r²SCAN's."], "caution": "Some of these results are doubtful; see the notes after them.", "structure": {"cell": {"a": 6.395, "b": 11.016, "c": 6.38, "beta": 109.52}, "sites": [["Sr", "2a", 0, 0, 0], ["Sr", "4g", 0, 0.341, 0], ["La", "4h", 0, 0.1638, 0.5], ["Pu", "2d", 0, 0.5, 0.5], ["N", "4i", 0.2604, 0, 0.7183], ["N", "8j", 0.2101, 0.3583, 0.7042]], "relaxed_in": "r²SCAN", "starting_structure": "a calculated one from the Alexandria database"}, "values": {"magnetic_order": "ferromagnetic", "kind_of_order_is_decided_in_this_method": false, "net_moment_μB_per_formula_unit": 2.0, "magnetisation_T": 0.11, "site_moments_μB": {"Pu": 2.45, "N1": -0.07, "N2": -0.15}, "with_spin_orbit": {"sizes_of_spin_moments_μB": {"Pu": 2.19, "N": 0.1}, "net_spin_moment_μB_per_formula_unit": 1.89}, "without_it_on_the_same_k_points": {"sizes_of_spin_moments_μB": {"Pu": 2.45, "N": 0.13}, "net_spin_moment_μB_per_formula_unit": 2.0}, "list_of_orders": [{"order": "parallel spins", "energy_meV_per_magnetic_atom": 0}, {"order": "spins opposed in 1/4 of the Pu–Pu pairs at 6.38 Å and all at 7.37 Å", "energy_meV_per_magnetic_atom": 0.3}, {"order": "spins opposed in half of the Pu–Pu pairs at 6.38 Å and all at 7.37 Å", "energy_meV_per_magnetic_atom": 3.1}, {"order": "spins opposed in 5/8 of the Pu–Pu pairs at 6.38 Å and half at 7.37 Å", "energy_meV_per_magnetic_atom": 3.2}]}, "ground_state": {"method": "r²SCAN", "program": "dft", "energy_above_hull_meV_per_atom": 0}, "notes_on_the_results": {"notes": ["By their coarse meshes of k-points, the list's energies can be several meV off.", "The magnetic order is undecided, since the lowest states are too close to rank with confidence. One of them has opposed spins and no net moment, and the values are for another.", "This is the lowest state found from eight collinear starts. The list's distances and energies, per Pu, are from rougher runs with fewer k-points, on the structure relaxed from parallel spins. With the full k-points, and relaxed only where that promised a gain, the best other state lies 0.2 meV per Pu higher. The gap depends on the order: in r²SCAN and on the same k-points, another state, with opposed spins and no net moment, has a gap that is 0.25 eV wider. The list leaves out further states, from +3.4 up."]}}